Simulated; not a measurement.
{"step": "AlH(CH3)I* → AlHI* + CH3*", "face": "θ-CuAl₂(101)", "about": "Part of a network of reactions for the thermal atomic layer deposition of CuAl2 on itself. The slab was cut from the crystal at rev-vdW-DF2's lattice (a = 6.044, c = 4.870 Å), and is 6.3 Å thick, with its lowest 42% of atoms held and Al and Cu outermost. In rev-vdW-DF2 its surface energy is 20% above that of the lowest face that was tried, (001), at chemical potentials midway between those of the film's equilibria with its two neighbouring solids. In rev-vdW-DF2's tests of this slab with Cl, CO and an adatom, a finer k-mesh than the energies' moved an energy of adsorption by up to 0.03 eV (2.5%), a wider cell (where the site was the same) by 0.01 eV (1.1%), and more held layers by 0.11 eV (10.4%), where the percentages are of those energies' mean size. By rev-vdW-DF2's static energies this ending would take up more Al even at the film's Al-poor limit, so a lone fragment here binds to a face that would probably be partly covered. The film is taken to be this form of the crystal, though it may grow in another, or be amorphous.", "method": "Plane-wave PAW DFT in our DFT code. rev-vdW-DF2 made the structures and vibrations, from starts that learned potentials proposed, and r²SCAN+rVV10, optB88-vdW and RPBE are single points on those structures. optB88-vdW is close kin to rev-vdW-DF2, so their agreement shows little, and RPBE has no dispersion, so it binds large fragments too weakly. A star marks what is adsorbed. Each fragment is alone in its cell on a clean face, where a film that grows is crowded and rough. Energies are electronic, with no zero-point energy unless they say so. The slab is Al48Cu24, with its lowest 30 atoms held, in a cell of 1.41 nm² by 25 Å, with a dipole correction. Its k-mesh is 2×2 shifted for structures and 3×3 shifted for energies, which are extrapolated from a Gaussian smearing of 0.2 eV. Each energy had a search for lower electronic states. rev-vdW-DF2's also tested for a magnet, and the other methods have spin only where it found one. Wavenumbers are with the slab held still, so by the reduced mass the stretch of a bond to one of its atoms is too low, by up to about half where that atom is much the lighter. Reactants and products are each at their lowest found, and apart, from runs that aren't among those timed here. Free molecules and solids were relaxed in rev-vdW-DF2 too, in cells and meshes of their own, and each method has one cutoff for them and the slab. Atoms count as bonded within 1.22 times the sum of their covalent radii plus 0.1 Å, and hollows of different stacking aren't told apart.", "search": "The learned potential PET-MAD began 18 scans and 40 guesses with the bonds half made, and refined the lowest, which it also tried at 24 other places. Another learned potential climbed from 32 copies of the lowest tops. DFT tried 3 of the lowest paths, and a lower one may exist. Moves between sites and conformers are taken to be faster than the step. One calculator jumped between all these structures, which is the likely cause of any warning on its trajectory's energy.", "known_errors": ["Against 15 barriers of small molecules on Ru, Rh, Ir and NiAl, derived from measurements (three are those of functionals that match molecular beams, one of them RPBE), the mean absolute error was 0.41 eV (46% of the mean size) in rev-vdW-DF2, 0.50 (55%) in r²SCAN+rVV10, 0.35 (39%) in optB88-vdW and 0.16 (18%) in RPBE. On average rev-vdW-DF2 put the 7 from the gas 0.56 eV (77%) too low, the 5 splittings on the surface 0.29 eV (31%) too low and the 3 recombinations 0.28 eV (22%) too high. In rev-vdW-DF2, 29 differences between them of over 0.2 eV (0.87 on average) were 58% off, and 86% had the right sign. So rev-vdW-DF2 missed our pass mark (0.2 eV and 25%, with differences under 50% off and 85% right in sign). RPBE met it. Trends between faces are barely tested. No measured case had a halogen, a precursor or a large ligand, or was on Mo or a silicide.", "In all 26 whole reactions that were checked against tabulated enthalpies (of metal halides, carbonyls and RuO₄), all four methods put the way from the gaseous precursor to the film too far uphill, by a mean 1.6 to 1.9 eV a molecule (47% to 57% of the mean size). Their spread doesn't show this error, and how it's shared among the steps is unknown.", "A random 162 steps were searched again on PET-MAD alone, about three times as hard and from another seed. In rev-vdW-DF2 its top was over 0.1 eV lower (about 14% of a typical barrier) in 24, and that much higher in 11. Only 10 of the lower ones were converged saddles that lead to the products, and those were at most 0.5 eV lower.", "As a test of the program alone, VASP made r²SCAN+rVV10 single points on the same structures for 1099 steps of smaller fragments without spin. Its barriers differed from our DFT code's by a mean 0.004 eV (0.6% of their mean size), and by at most 0.03."], "outcome": "The top is a saddle that was converged on DFT's forces, with a negative curvature along its mode. DFT relaxations from its two sides gave the structures before and after it. Those could stop at 0.05 eV/Å, so either may be a shelf and no true minimum.", "top_above_the_reactants_eV": {"rev-vdW-DF2": 0.67, "r²SCAN+rVV10": 0.61, "optB88-vdW": 0.66, "RPBE": 0.66, "range": "0.06 eV, 9% of their mean size (0.06 eV without RPBE)"}, "top_above_the_free_molecule_eV": {"rev-vdW-DF2": -0.98, "r²SCAN+rVV10": -1.33, "optB88-vdW": -0.96, "RPBE": -0.24, "range": "1.09 eV, 124% of their mean size (0.37 eV without RPBE)", "signs": "agree"}, "reaction_energy_eV": {"rev-vdW-DF2": 0.25, "r²SCAN+rVV10": 0.26, "optB88-vdW": 0.25, "RPBE": 0.15, "range": "0.11 eV, 48% of their mean size (0.01 eV without RPBE)", "signs": "agree"}, "rates": {"about": "By transition-state theory, at kT/h over the highest in free energy of the top and the two sides, with no tunnelling, diffusion or count of equivalent paths. Where two fragments meet, a constant is per site, and is to be multiplied by both coverages. The adsorbate's atoms vibrate harmonically on a rigid slab, with imaginary modes and those under 50 cm⁻¹ raised to that, which understates the entropy of what is loosely bound.", "°C": [200, 300, 400], "forward": {"rev-vdW-DF2_zero_point_change_to_the_top_eV": -0.03, "rev-vdW-DF2_prefactor_over_the_top_at_300_°C_per_s": "1.1e+12", "log10_rate_constant_per_s": {"rev-vdW-DF2": [5.2, 6.4, 7.3], "r²SCAN+rVV10": [5.8, 6.9, 7.7], "optB88-vdW": [5.3, 6.5, 7.3], "RPBE": [5.3, 6.5, 7.3], "range": [0.6, 0.5, 0.4], "range_without_RPBE": [0.6, 0.5, 0.4]}}, "backward": {"rev-vdW-DF2_zero_point_change_to_the_top_eV": 0.0, "rev-vdW-DF2_prefactor_over_the_top_at_300_°C_per_s": "9.9e+11", "log10_rate_constant_per_s": {"rev-vdW-DF2": [7.5, 8.3, 8.8], "r²SCAN+rVV10": [8.2, 8.8, 9.3], "optB88-vdW": [7.6, 8.3, 8.9], "RPBE": [6.5, 7.5, 8.1], "range": [1.7, 1.3, 1.2], "range_without_RPBE": [0.7, 0.5, 0.5]}}, "from_the_gas": {"about": "Of an ideal gas that is trapped at every collision, and then either leaves or takes this step, on 15 sites a nm².", "collisions_per_site_and_s_at_10_Pa": [6200.0, 5600.0, 5200.0], "log10_chance_per_collision": {"rev-vdW-DF2": [0.0, 0.0, 0.0], "r²SCAN+rVV10": [0.0, 0.0, 0.0], "optB88-vdW": [0.0, 0.0, 0.0], "RPBE": [-3.4, -3.7, -3.9], "range": [3.4, 3.7, 3.9], "range_without_RPBE": [0.0, 0.0, 0.0]}}}, "in_rev-vdW-DF2": {"apart": {"AlH(CH3)I*": "Al to 2 Al and 1 Cu; H to 1 Al; I to 1 Al and 1 Cu", "AlHI*": "Al to 2 Al and 1 Cu; H to 1 Al", "CH3*": "C to 1 Al"}, "along_the_path": {"before": {"eV_against_the_top_on_the_structures_mesh": -0.01, "parting_Al1–C2_Å": 2.24, "bonded": "Al to 2 Al and 1 Cu; C to 1 Al; H to 1 Al"}, "top": {"eV_against_the_top_on_the_structures_mesh": 0.0, "parting_Al1–C2_Å": 2.48, "bonded": "Al to 2 Al and 1 Cu; C to 1 Al; H to 1 Al"}, "after": {"eV_against_the_top_on_the_structures_mesh": -0.23, "parting_Al1–C2_Å": 4.04, "bonded": "Al to 2 Al and 1 Cu; C to 1 Al; H to 1 Al"}}, "at_the_top": {"bonds_to_the_slab_Å": {"Al1–Cu(s)": [2.31], "Al1–Al(s)": [2.77, 2.79], "C2–Al(s)": [2.06], "H6–Al(s)": [1.88]}, "own_bonds_Å": {"Al1–C2": 2.48, "C2–H3": 1.11, "C2–H4": 1.1, "C2–H5": 1.1, "Al1–H6": 1.7, "Al1–I7": 2.52}, "bader_charge_e": -0.37, "bader_charges_e": {"Al1": 1.92, "C2": -0.81, "H3": -0.04, "H4": 0.03, "H5": 0.04, "H6": -0.81, "I7": -0.7}, "work_function_eV": {"clean": 4.6, "with_it": 4.63}, "d_band_centre_of_the_bonded_atoms_when_clean_eV": -3.3, "largest_move_of_a_slab_atom_Å": 0.22, "wavenumbers_cm-1": "74i 17 27 83 94 140 170 200 401 420 534 575 608 961 1227 1345 1381 1397 2818 2925 2988", "structure_Å": "Al1 0.00 0.00 1.69; C2 2.12 -1.27 1.93; H3 1.46 -1.05 2.80; H4 3.05 -0.73 2.17; H5 2.30 -2.35 2.03; H6 -0.88 -1.43 1.38; I7 -0.53 0.83 4.00; Al(s) -0.81 -1.53 -0.50; Cu(s) 0.31 0.91 -0.41; Al(s) 1.92 -0.92 -0.09"}}, "notes": ["No barrier was sought between the gas and its adsorbed state."], "run_times": ["a search for a fragment's poses with the learned potential PET-MAD (79 atoms): 381 s on 16 vCPUs (AMD EPYC).", "a search for a step's saddles with the learned potential PET-MAD (79 atoms): 1,074 s on 16 vCPUs (AMD EPYC).", "rev-vdW-DF2 search for a saddle and its ends in our DFT code, with the learned potential PET-MAD choosing the steps (79 atoms): 678 s on 16 vCPUs (Intel Xeon).", "rev-vdW-DF2 relaxation of a slab in our DFT code (72 atoms): 53 s on 16 vCPUs (Intel Xeon).", "rev-vdW-DF2 single point on a slab in our DFT code, with a search for lower electronic states, 3 runs (72 to 79 atoms): 18 to 324 s each on 16 vCPUs (AMD EPYC, Intel Xeon).", "r²SCAN+rVV10 single point on a slab in our DFT code, with a search for lower electronic states, 2 runs (72 to 79 atoms): 297 to 322 s each on 16 vCPUs (Intel Xeon).", "optB88-vdW single point on a slab in our DFT code, with a search for lower electronic states, 2 runs (72 to 79 atoms): 32 to 45 s each on 16 vCPUs (AMD EPYC, Intel Xeon).", "RPBE single point on a slab in our DFT code, with a search for lower electronic states, 2 runs (72 to 79 atoms): 27 to 121 s each on 16 vCPUs (AMD EPYC, Intel Xeon).", "searches for saddles and their ends with a learned potential, and not DFT (79 atoms): 28 s on one shared H100.", "rev-vdW-DF2 force constants of an adsorbate by finite differences in our DFT code, 2 runs (79 atoms): 255 to 455 s each on 16 vCPUs (AMD EPYC, Intel Xeon)."]}